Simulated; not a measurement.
{"material": "amorphous Sn₂₉Zn₂₉In₂₈Ge₁₄ oxide", "nominal_atomic_percent": {"Ge": 5.45, "In": 10.89, "O": 61.09, "Sn": 11.28, "Zn": 11.28}, "how_its_cells_were_made": "The learned potential PET-MAD-S 1.6 cooled 6 melts of about 101 atoms (starting temperature 3100 to 4000 K) at 68 to 88 K/ps, with its pressure corrected to DFT's, to 45% of their starting temperature, and then to 300 K in a few ps. VASP, in r²SCAN+rVV10 without spin, then relaxed each glass's atoms and volume at 0 K. Springs kept the hot anions from pairing. So fast a quench leaves more disorder than a real glass has, and the composition may really crystallise or unmix.", "cell": "Number 2 of 6. One cell's values scatter about the glass's.", "atoms_in_the_cell": {"Ge": 5, "In": 12, "O": 61, "Sn": 11, "Zn": 11}, "structure": {"method": "A learned potential's quench, last relaxed in r²SCAN+rVV10 by our DFT code.", "cubic_cell_side_angstrom": 10.807, "positions_angstrom": {"Ge": [[0.17, 10.69, 1.1], [2.62, 10.5, 7.82], [2.74, 2.53, 6.49], [5.2, 8.18, 8.65], [5.27, 0.33, 1.14]], "In": [[9.69, 3.02, 1.72], [3.03, 7.3, 3.38], [10.14, 8.55, 3.35], [4.63, 4.77, 5.18], [9.63, 0.43, 9.13], [2.46, 5.21, 8.81], [5.98, 2.97, 2.14], [7.72, 2.97, 9.94], [2.84, 8.84, 0.14], [4.75, 5.84, 0.52], [5.37, 0.91, 6.25], [7.92, 3.34, 4.56]], "O": [[0.12, 5.24, 5.41], [9.19, 10.27, 4.26], [8.52, 9.54, 9.68], [3.09, 6.91, 1.41], [8.13, 4.75, 8.99], [2.5, 8.14, 5.24], [2.81, 1.92, 2.84], [8.52, 7.08, 3.41], [1.31, 2.89, 5.57], [0.42, 10.53, 10.21], [6.25, 6.32, 1.89], [5.02, 7.02, 4.45], [1.41, 9.7, 1.9], [5.71, 1.83, 0.29], [4.56, 7.74, 10.22], [4.1, 2.38, 5.4], [9.58, 9.65, 1.55], [1.03, 4.13, 2.25], [5.85, 4.52, 6.83], [1.81, 2.01, 10.65], [6.11, 9.93, 5.2], [2.73, 5.48, 4.64], [6.2, 9.57, 8.06], [7.17, 1.47, 5.41], [6.76, 7.18, 8.77], [7.47, 3.98, 0.94], [6.2, 10.07, 0.07], [4.23, 4.06, 1.63], [1.09, 9.66, 7.65], [7.01, 9.29, 2.51], [0.03, 1.28, 2.16], [0.51, 4.32, 8.34], [6.11, 4.07, 3.91], [4.5, 7.58, 7.18], [0.79, 7.06, 2.87], [9.65, 2.36, 5.22], [10.57, 7.91, 5.4], [3.51, 9.77, 9.12], [1.14, 7.63, 10.55], [7.75, 7.27, 6.31], [9.64, 7.33, 8.35], [8.6, 4.6, 6.23], [9.99, 5.3, 0.66], [2.23, 1.42, 7.75], [9.06, 4.44, 3.12], [2.03, 4.81, 10.78], [9.2, 10.16, 7.15], [5.05, 1.67, 8.13], [1.15, 10.67, 4.55], [8.34, 7.2, 0.42], [3.89, 9.34, 3.56], [3.69, 10.39, 6.4], [4.51, 4.97, 9.46], [7.99, 1.86, 2.81], [3.23, 4.06, 7.21], [1.76, 6.84, 7.81], [3.64, 10.54, 1.15], [5.57, 0.85, 2.81], [10.19, 1.97, 7.8], [9.6, 2.26, 10.58], [7.72, 1.36, 8.66]], "Sn": [[1.03, 6.1, 1.12], [4.48, 8.72, 5.51], [2.52, 3.12, 1.24], [1.36, 6.72, 5.91], [7.32, 0.1, 3.77], [10.46, 3.62, 6.66], [2.63, 10.8, 3.14], [7.85, 9.06, 0.67], [8.19, 5.74, 1.81], [7.29, 5.66, 7.46], [8.11, 8.61, 7.87]], "Zn": [[0.05, 9.78, 6.0], [6.52, 7.59, 3.38], [1.33, 4.17, 4.1], [9.18, 6.38, 5.17], [8.62, 1.2, 6.69], [0.52, 2.77, 9.51], [0.55, 8.13, 8.78], [6.08, 0.42, 9.2], [4.91, 3.52, 8.33], [10.49, 1.03, 4.11], [9.32, 6.13, 9.8]]}}, "density": {"method": "The volume that VASP's r²SCAN+rVV10 gave after the learned potential's quench.", "known_error": "It was 4% from the measured density (root mean square) in 45 oxide glasses and dense films.", "g_per_cm3": 6.24}, "thermal_conductivity": {"method": "Calculated by the harmonic theory of Allen and Feldman, in r²SCAN+rVV10 without spin, by our plane-wave PAW DFT code. That relaxed the cell's atoms again at its volume, to 0.003 eV/Å, and found its force constants by perturbation theory, at 500 eV and Γ. They were interpolated to 4×4×4 wavevectors, with the long-ranged forces of the Born charges. A mode's diffusivity sums its couplings to the others by the heat flux, and we gave that sum's delta function a Gaussian's standard deviation of 1 meV, which is four spacings of the lower half of the modes. The modes have Bose–Einstein statistics, and the structure is frozen at every temperature. Anharmonicity, the long free paths of sound waves, any electrons' heat and a film's interfaces are left out.", "known_error": "It usually reads low, and it failed its check on films. For about 55 bulk oxide glasses at room temperature, it gave a median 0.8 of the measured value, and 0.65 to 1.1 for eight in ten. About a quarter of those were measured as diffusivities, which we multiplied by our own heat capacities. For 19 oxide and nitride films the median was 0.8 too, but that range was 0.5 to 1.6, and it predicted the changes between one laboratory's films no better than assuming none. In–Zn and In–Ga–Zn oxides read 0.45 to 0.75, and no oxide of Hf or Zr could be checked. Other temperatures are nearly unchecked, and the cold values can be much lower still, as Si₃N₄'s was at 100 K.", "cautions": ["Some of these results are doubtful; see the notes after them."], "at_300_k_w_per_m_k": 0.768, "along_x_y_and_z_at_300_k_w_per_m_k": [0.704, 0.847, 0.753], "by_temperature_w_per_m_k": {"100 K": 0.456, "150 K": 0.584, "200 K": 0.669, "250 K": 0.727, "300 K": 0.768, "400 K": 0.817, "500 K": 0.843, "600 K": 0.859}, "notes_on_the_results": {"cautions": ["In this cell, some interpolated modes away from Γ are imaginary, and are left out."]}}, "dielectric_response": {"method": "Perturbation theory in r²SCAN+rVV10 by our DFT code, on a shifted 2×2×2 mesh, with the ions' part from the harmonic modes at Γ. One soft mode can dominate that part in a cell.", "known_error": "These weren't themselves checked against measurements. In 356 oxide cells both constants were a median 2% above those of a method in VASP, whose static constant erred by about 25% against measured oxides. That one was 1.6 to 1.8 times too high for five of nine films with much La or Zr, and only 0.4 to 0.6 of the four highest measured constants, those of Nb₂O₅, SrTa₂O₆, LaLuO₃ and a bismuth borate.", "electronic_dielectric_constant": 4.21, "static_dielectric_constant": 16.9, "mean_born_charges_e": {"Ge": 3.42, "In": 3.3, "O": -2.04, "Sn": 3.96, "Zn": 2.19}}, "run_times": ["r²SCAN+rVV10 relaxation, perturbation theory with a field and Allen–Feldman sums in our DFT code (100 atoms): 716 s on 16 vCPUs (AMD EPYC)."]}